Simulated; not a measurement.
{"formula": "Ga6SnTe10", "space_group": "C2", "property": "band gap", "method": {"name": "HSE06, without phonons or spin–orbit coupling, but for the values that name the coupling", "program": "dft", "known_error": "In our tests on 150 semiconductors to which it gave 1 to 4 eV, HSE06 missed the measured gap by 0.3 eV on average, and was up to about 1 eV too narrow in ionic ones."}, "notes": ["HSE06's band edges were sought on its k-mesh, at points where the ground state's bands lie at or near their edges, and where its own levels pointed to a narrower gap. So a place that symmetry doesn't fix is usually taken from those bands, and is only rough.", "The change that spin–orbit coupling makes to the gap is from HSE06 made self-consistent with it.", "HSE06's band edges weren't searched for again with the coupling, so its gap with that may really be narrower.", "In our tests on 16 gaps under 4 eV, HSE06 with the coupling was 0.2 eV narrower than measured on average, and it can be 1 eV narrower in an ionic crystal.", "Coordinates of k are in the reciprocal axes of the conventional cell."], "caution": "The crystal's structure or ground state is in some doubt; see the notes after the results.", "values": {"band_gap_eV": 1.25, "gap_type": "indirect", "valence_top_at": "near k = (0, 0.41, 0)", "conduction_bottom_at": "near k = (0.04, 0.54, 0.26)", "least_direct_gap_eV": 1.34, "least_direct_gap_at": "near k = (0.09, 0.49, 0.18)", "band_gap_with_spin_orbit_eV": 1.1, "least_direct_gap_with_spin_orbit_eV": 1.21}, "structure": {"cell": {"a": 14.522, "b": 14.501, "c": 10.249, "beta": 89.99}, "sites": [["Ga", "4c", 0.0413, 0, 0.3364], ["Ga", "4c", 0.0446, 0.5177, 0.8294], ["Ga", "4c", 0.1414, 0.1982, 0.5748], ["Ga", "4c", 0.2091, 0.5834, 0.1195], ["Ga", "4c", 0.2198, 0.8664, 0.1631], ["Ga", "4c", 0.2467, 0.6287, 0.7458], ["Sn", "4c", 0.1371, 0.3456, 0.2473], ["Te", "2a", 0, 0.3917, 0], ["Te", "2b", 0, 0.3002, 0.5], ["Te", "4c", 0.0597, 0.8321, 0.2608], ["Te", "4c", 0.087, 0.1237, 0.1643], ["Te", "4c", 0.098, 0.5535, 0.3188], ["Te", "4c", 0.1209, 0.6687, 0.9289], ["Te", "4c", 0.1288, 0.018, 0.5684], ["Te", "4c", 0.1698, 0.2184, 0.8311], ["Te", "4c", 0.1796, 0.466, 0.6713], ["Te", "4c", 0.2011, 0.9286, 0.9208], ["Te", "4c", 0.2174, 0.7541, 0.5663]], "relaxed_in": "r²SCAN+rVV10", "starting_structure": "a calculated one from the Materials Project"}, "ground_state": {"method": "r²SCAN+rVV10", "program": "dft", "energy_above_hull_meV_per_atom": 0, "band_gap_eV": 0.9, "band_gap_with_spin_orbit_eV": 0.77, "magnetic_order": "none"}, "notes_on_the_results": {"notes": ["At their nearest, the two edges' k-points lie 0.17 Å⁻¹ apart.", "The remaining notes are on the crystal's structure and ground state.", "The ground state's band edges weren't searched for again with spin–orbit coupling, so its gap with that may be too wide."]}, "run_times": {"this_property": ["HSE06 single point with band energies, 2 runs (34 atoms, 4 k-points): 93 s (bands at 3 k-points) and 99 s (bands at 6 k-points) on 32 vCPUs (Intel Xeon).", "HSE06+SOC single point with band energies (34 atoms, 4 k-points, bands at 3 k-points): 16 min on 32 vCPUs (Intel Xeon).", "Together these used 10 vCPU-hours."]}}